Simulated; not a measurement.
{"formula": "Sc11Pd4In9", "space_group": "Cmmm", "property": "Bader charges", "method": {"name": "r²SCAN, with Bader's analysis of the density", "program": "our DFT code", "known_error": "In our tests on over 100 crystals, our DFT code's and VASP's mean charges of an element differed by 0.01 e in the median, and by about 0.3 e at most, in perchlorates, where our DFT code's match a calculation with all the electrons."}, "notes": ["Sites are numbered by element in the order of the structure's list, and are given only where an element's atoms differ by 0.05 e or more.", "A Bader charge is not an oxidation state: in a salt it's usually smaller, and in an alloy it also counts how the atoms share the space.", "Our own script averages the atoms' charges, and gives any maximum of the density on a bond between two like atoms of a non-metal or metalloid to those atoms.", "Electrons between the atoms, as in an electride, count as an atom's unless the density has a maximum there."], "caution": "The crystal's structure or ground state is in some doubt; see the notes after the results.", "values": {"mean_charges_e": {"Sc": 1.45, "Pd": -1.65, "In": -1.04}, "charges_of_unlike_sites_e": {"Sc1": 1.35, "Sc2": 1.56, "Sc3": 1.31, "Sc4": 1.56, "Sc5": 1.44, "In1": -0.56, "In2": -1.1, "In3": -1.1}, "mean_basin_volumes_Å3": {"Sc": 12.5, "Pd": 24.9, "In": 29.4}}, "structure": {"cell": {"a": 14.057, "b": 21.078, "c": 3.39}, "sites": [["Sc", "2a", 0, 0, 0], ["Sc", "4g", 0.3081, 0, 0], ["Sc", "4i", 0, 0.1581, 0], ["Sc", "4i", 0, 0.3716, 0], ["Sc", "8p", 0.2419, 0.1721, 0], ["Pd", "8q", 0.152, 0.3986, 0.5], ["In", "2c", 0.5, 0, 0.5], ["In", "8q", 0.1066, 0.2609, 0.5], ["In", "8q", 0.1439, 0.0727, 0.5]], "relaxed_in": "r²SCAN", "starting_structure": "a calculated one from the Alexandria database"}, "ground_state": {"method": "r²SCAN", "program": "our DFT code", "energy_above_hull_meV_per_atom": 2, "magnetic_order": "ferromagnetic", "kind_of_order_is_decided_in_this_method": false}, "notes_on_the_results": {"notes": ["The remaining notes are on the crystal's structure and ground state.", "The magnetic order is undecided, since the lowest states are too close to rank with confidence. DFT often gives a metal weak moments that the real one lacks, so this one's may not be real."]}, "run_times": {"this_property": ["Our DFT code, r²SCAN single point with Bader charges (24 atoms, 192 k-points, spin-polarised): 89 s on 16 vCPUs (AMD EPYC)."]}}